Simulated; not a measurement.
{"formula": "InSe", "space_group": "R3m", "property": "a dopant's or impurity's charge states, levels and formation energy", "of": {"defect": "interstitial Mg"}, "series": ["Guests between the atoms in InSe (R3m)", "Mg between the atoms in different crystals"], "results": {"r²SCAN+rVV10": {"method": {"name": "r²SCAN+rVV10 supercell at one k-point, searched from several starting structures in PBEsol, corrected for its size, and set against HSE06's band edges, with the energies of the states that are stable or nearly so from a larger supercell of 128 atoms at four k-points", "program": "VASP 6.6.1 for the supercells and the alignment of the band edges, and our DFT code for the host's permittivities, gap in HSE06 and competing phases, with our own scripts for the search, the relaxations and the size correction", "known_error": "As it's run here, against 10 measured levels of interstitials (all in Si or Ge), this method was 0.08 eV off on average, or 7% of the gap (18% at worst), where guessing mid-gap is 27% off. Any that it didn't find in the gap (2) count as at its edge. That passed our mark. The tests of the method as it's run here weren't blind: the calculation, and our rules for which values count, were refined after results on those cases had been seen, though nothing was fitted to them. Formation energies were checked only for 8 interstitial 3d metals in Si, and were 0.43 eV (16%) from measured ones on average, and mostly too low.", "formation_energies": "They are VASP's, all lowered by 0.03 eV, which is our DFT code's difference from it on single points at a charge of +2, each with its own elements. That is because VASP's PAW files here are lighter."}, "values": {"host_band_gap_in_HSE06_eV": 1.16, "stable_charges": [2, 1, 0], "further_charges_may_be_stable": true, "transition_levels": [{"charges": "+2/+1", "rests_on": "a hydrogen-like model with r²SCAN's band mass", "above_valence_band_eV": 1.08, "below_conduction_band_eV": 0.08, "kind": "shallow donor"}, {"charges": "+1/0", "rests_on": "a hydrogen-like model with r²SCAN's band mass", "above_valence_band_eV": 1.14, "below_conduction_band_eV": 0.02, "kind": "shallow donor"}], "formation_energy_with_fermi_level_at_valence_band_top_eV": {"+2": -0.19, "+1": 0.88, "0": 2.02}, "formation_energy_with_fermi_level_in_mid_gap_eV": 0.96, "growth_for_these_energies": {"favours_the_defect": "most", "chemical_potentials_from_elements_at_0_K_eV": {"Mg": -1.64}, "in_equilibrium_with": ["elemental In", "solid MgSe from the Materials Project"]}}, "bader_charges": {"method": "Bader's partition of r²SCAN+rVV10's density in our DFT code, on VASP's structures and spins, in units of e. They are usually much smaller than formal charges.", "by_the_cell's_charge": {"+2": {"guest": 1.68, "nearest_neighbours": [{"element": "In", "count": 1, "mean_charge": 0.7, "in_the_perfect_crystal": 0.77}, {"element": "Se", "count": 6, "mean_charge": -0.94, "in_the_perfect_crystal": -0.77}]}}}, "second_code": {"method": "Our DFT code repeated the stable states in r²SCAN+rVV10 as single points on VASP's structures and spins, with its own PAW files and its own energies of the elements. It then searched each for a lower electronic state, with the spin free and the atoms held. The structures, the band edges, any change in a larger supercell and any hydrogen-like estimate are taken from the first calculation, so those aren't checked.", "formation_energy_from_the_elements_in_mid_gap": {"VASP_eV": -0.64, "dft_eV": -0.67, "difference_as_percent": -4.7}, "search_by_charge": {"+2": "It found no state more than 0.05 eV lower."}}}, "HSE06": {"method": {"name": "HSE06 supercell at one k-point, with the atoms relaxed from where r²SCAN+rVV10 left them after a search in PBEsol, and corrected for its size, with r²SCAN+rVV10's changes of energy in a larger supercell of 128 atoms at four k-points", "program": "Our DFT code, after the semilocal runs in VASP 6.6.1, with our own scripts for the search, the relaxations and the size correction", "known_error": "As it's run here, against 9 measured levels of interstitials (all in Si or Ge), this method was 0.13 eV off on average, or 12% of the gap (28% at worst), where guessing mid-gap is 26% off. Any that it didn't find in the gap (2) count as at its edge. That missed our pass mark, since it lacked over a fifth of the levels. It gave no value for 1 more. The tests of the method as it's run here weren't blind: the calculation, and our rules for which values count, were refined after results on those cases had been seen, though nothing was fitted to them."}, "values": {"host_band_gap_eV": 1.15, "stable_charges": [2, 1, 0], "further_charges_may_be_stable": true, "transition_levels": [{"charges": "+2/+1", "rests_on": "a hydrogen-like model with r²SCAN's band mass", "above_valence_band_eV": 1.07, "below_conduction_band_eV": 0.08, "kind": "shallow donor"}, {"charges": "+1/0", "rests_on": "a hydrogen-like model with r²SCAN's band mass", "above_valence_band_eV": 1.13, "below_conduction_band_eV": 0.02, "kind": "shallow donor"}]}}, "DD-RSH-CAM": {"method": {"name": "DD-RSH-CAM supercell at one k-point, with the atoms relaxed from where r²SCAN+rVV10 left them after a search in PBEsol, and corrected for its size, with r²SCAN+rVV10's changes of energy in a larger supercell of 128 atoms at four k-points", "program": "Our DFT code, after the semilocal runs in VASP 6.6.1, with our own scripts for the search, the relaxations and the size correction", "known_error": "As it's run here, against 9 measured levels of interstitials (all in Si or Ge), this method was 0.23 eV off on average, or 20% of the gap (54% at worst), and mostly too high, where guessing mid-gap is 26% off. Any that it didn't find in the gap (2) count as at its edge. That missed our pass mark, since it lacked over a fifth of the levels. It gave no value for 1 more. The tests of the method as it's run here weren't blind: the calculation, and our rules for which values count, were refined after results on those cases had been seen, though nothing was fitted to them."}, "values": {"host_band_gap_eV": 1.45, "stable_charges": [2, 1, 0], "further_charges_may_be_stable": true, "transition_levels": [{"charges": "+2/+1", "rests_on": "a hydrogen-like model with r²SCAN's band mass", "above_valence_band_eV": 1.37, "below_conduction_band_eV": 0.08, "kind": "shallow donor"}, {"charges": "+1/0", "rests_on": "a hydrogen-like model with r²SCAN's band mass", "above_valence_band_eV": 1.43, "below_conduction_band_eV": 0.02, "kind": "shallow donor"}]}}}, "agreement": "The functionals r²SCAN+rVV10, HSE06 and DD-RSH-CAM agree that this defect can turn positive (a donor level), and that it is stable at a charge of +2, +1 and 0. A level counts here however deep it is, and needn't dope the crystal. Further charges may be stable in each. Of the levels that can be compared, (+2/+1) differs most: r²SCAN+rVV10, HSE06 and DD-RSH-CAM make it shallow by the same hydrogen-like model, and differ by 1% of the gap. These results aren't independent: the hybrids start from r²SCAN+rVV10's structures and spins, or from each other's, and try no other charge, and r²SCAN+rVV10 takes HSE06's band edges.", "formation_energy_from_the_elements_in_mid_gap": {"about": "The guest comes from its element at 0 K, and any atom that it replaces returns to its own, so no compound limits their chemical potentials. The Fermi level is in the middle of HSE06's gap, and each method has its own lowest charge there. The elements have r²SCAN's structures and magnetic orders in each method, but for weak moments and moves worth under 0.05 eV, and any change that r²SCAN found in a larger supercell is added in each. Unless it's noted otherwise, the r²SCAN and rev-vdW-DF2 values are VASP's, shifted by our DFT code's difference from it on single points in r²SCAN. The HSE06 value comes from the same code and supercells as its levels, with no dispersion forces. The rev-vdW-DF2 value comes from single points in VASP on r²SCAN's structures and spins, at each charge within 0.5 eV of the lowest in r²SCAN. HSE06's and rev-vdW-DF2's formation energies haven't been checked against measurements.", "r²SCAN+rVV10": {"program": "VASP, shifted towards our DFT code", "charge": 2, "energy_eV": -0.67}, "HSE06": {"program": "our DFT code", "charge": 2, "energy_eV": -0.54, "by_charge_with_fermi_level_at_valence_band_top_eV": {"+2": -1.68}}, "rev-vdW-DF2": {"program": "VASP, shifted towards our DFT code", "charge": 2, "energy_eV": -0.58}, "agreement": {"on_the_sign": "they agree", "spread_eV": 0.13, "spread_as_percent_of_the_mean_size": 22}}, "explaining_quantities": {"about": "These are for the first supercell, and the charges that came out stable, except those whose energy is only an estimate. Each functional relaxes from the last one's structure, and stops once it's predicted to gain under 8 meV more (16 in r²SCAN, after its first step), so distances may be a few hundredths of an Å off its own minimum, or still the last one's. One k-point can split bonds that should be equal, by as much as 6% for a soft centre in a narrow gap, and so a splitting of that size doesn't show a real distortion. A guest's move off its site may be false too. Orbitals are Kohn–Sham ones at the supercell's one k-point, which misses the band edges, and count from that functional's own valence-band top with no correction for the cell's charge, so they aren't transition levels. The nearest atoms needn't all be bonded.", "host_band_edges_on_r²SCAN+rVV10's_structure_with_the_mean_potentials_aligned": {"r²SCAN+rVV10": {"valence_band_top_eV": 0.0, "conduction_band_bottom_eV": 0.79}, "HSE06": {"valence_band_top_eV": -0.2, "conduction_band_bottom_eV": 0.96}}, "host_static_permittivity_in_r²SCAN_principal_values": [7.6, 10.7, 10.7], "r²SCAN+rVV10": {"moments_and_shares": "within VASP's atomic spheres", "by_charge": {"+2": {"no_atom_moved_in_this_functional": true, "nearest_atoms_Å": {"Se": [2.76, 2.77, 2.78, 2.78, 2.79, 2.8], "In": [3.28]}, "largest_move_of_a_host_atom_Å": 0.44, "the_cell's_moment_μB": 0, "highest_filled_orbital": {"eV": -0.22, "percent_on_the_guest": 0}, "lowest_empty_orbital": {"eV": 1.37, "percent_on_the_guest": 6}}}}, "HSE06": {"moments_and_shares": "Hirshfeld's and Voronoi's, in our DFT code", "by_charge": {"+2": {"nearest_atoms_Å": {"Se": [2.76, 2.77, 2.78, 2.79, 2.79, 2.8], "In": [3.27]}, "largest_move_of_a_host_atom_Å": 0.43, "the_cell's_moment_μB": 0, "highest_filled_orbital": {"eV": -0.23, "percent_on_the_guest": 0}, "lowest_empty_orbital": {"eV": 1.71, "percent_on_the_guest": 12}}}}, "DD-RSH-CAM": {"moments_and_shares": "Hirshfeld's and Voronoi's, in our DFT code", "by_charge": {"+2": {"nearest_atoms_Å": {"Se": [2.76, 2.76, 2.77, 2.78, 2.78, 2.79], "In": [3.27]}, "largest_move_of_a_host_atom_Å": 0.44, "the_cell's_moment_μB": 0, "highest_filled_orbital": {"eV": -0.26, "percent_on_the_guest": 0}, "lowest_empty_orbital": {"eV": 1.97, "percent_on_the_guest": 12}}}}}, "structure": {"host": {"relaxed_in": "r²SCAN+rVV10", "relaxed_by": "our DFT code", "cell": {"a": 4.019, "c": 25.252}, "sites": [["In", "3a", 0, 0, 0], ["In", "3a", 0, 0, 0.1103], ["Se", "3a", 0, 0, 0.2832], ["Se", "3a", 0, 0, 0.4938]], "starting_structure": "a calculated one from the Materials Project"}, "defect_in_r²SCAN+rVV10": {"supercell_vectors_Å": [[-8.038, 2.32, -8.417], [-2.01, -8.122, -8.417], [-10.048, 1.16, 8.417]], "the_16_nearest_atoms_from_the_guest_by_charge_Å": {"+2": [["Se", 1.92, 1.11, -1.64], ["Se", -1.94, 1.12, -1.63], ["Se", -1.9, -1.1, 1.71], ["Se", 0.0, -2.25, -1.64], ["Se", 1.89, -1.1, 1.74], ["Se", -0.02, 2.2, 1.74], ["In", -0.02, 0.0, 3.28], ["In", -0.01, 2.38, -2.97], ["In", -2.08, -1.2, -2.95], ["In", 2.05, -1.2, -2.98], ["Se", -0.02, 4.59, -1.53], ["Se", 3.97, -2.31, -1.54], ["Se", -4.0, -2.31, -1.53], ["Se", 4.03, 2.33, 1.56], ["Se", -0.02, -4.66, 1.54], ["Se", -4.06, 2.31, 1.54]]}}}, "notes": {"on all the methods": ["Charges from +2 to 0 were calculated, in a supercell of 48 atoms whose images lie 11.9 Å apart. There, at one mean-value k-point, away from Γ, VASP relaxed 57 defect structures with PBEsol, and then, with r²SCAN+rVV10, the best at each charge that the defect held. A relaxation stops, often at its first step in the second functional, once it is predicted to gain under 4 meV more in the first or 8 meV in the second (16 after its first step), and that gain is counted. One that runs out of steps may have up to 50 meV left. The size correction (after Kumagai and Oba) uses a static permittivity of 7.6 to 10.7 by axis. Of the structures in PBEsol, 36 began from random places, at charges of +2, +1 and 0. Where PBEsol left other forms near the best there, the lowest few were relaxed in r²SCAN+rVV10 too. Last, four in PBEsol began from the best structure of a nearby charge. That stage found no clearly lower state that is counted.", "No run was made at a negative charge, since the search stops where PBEsol shows no level of the defect's own for more electrons, so such a state isn't ruled out.", "Only its likeliest places and some random ones were calculated, so a lower one may have been missed.", "A guest that takes a host atom's site, and leaves that atom between the others, can count as this defect too, but the search often misses such forms. The values aren't compared with those of the two as separate defects, which may cost less.", "At a charge of 0 the larger supercell changed the energy by far more than is usual, so the two cells may have relaxed to different structures, and the energies and levels there are less sure.", "Only the nearest neighbours are listed, so longer bonds may be left out.", "Every value leaves out spin–orbit coupling, which in r²SCAN+rVV10 narrows the host's gap by 0.02 eV (3%).", "The host was relaxed with its symmetry kept. On a coarser k-mesh that both codes took, VASP's gap with the supercell's PAW files differs from our DFT code's in HSE06 by −0.017 eV (−1.5%), and in DD-RSH-CAM by −0.008 eV (−0.5%).", "DD-RSH-CAM's share of exact exchange comes from the electronic permittivity in r²SCAN, and wasn't made self-consistent. Fitted to the screening in the random-phase approximation on r²SCAN's bands, its inverse range is 1.18 Å⁻¹.", "The search can still miss a lower structure. In 91 settled defects of a random sample, twelve further random starting structures at each charge that they held lowered the least energy at some Fermi level by over 0.1 eV in 11, in r²SCAN's first supercell. The median of those falls was 0.4 eV (17% of the gap), and the largest 1.9 eV. Counting unstable charges too, 27 of 424 states fell by over 0.1 eV. This record's values include no such further random structures.", "To scale any error here, 0.1 eV is 8.7% of this crystal's gap in HSE06. The tests and other runs of ours that the methods' notes cite mostly used earlier builds of the programs."], "on r²SCAN+rVV10": ["Aligned by the mean electrostatic potential, HSE06's valence-band top lies 0.20 eV below r²SCAN+rVV10's, and its conduction-band bottom 0.17 eV above r²SCAN+rVV10's, whose gap is 0.79 eV with the supercell's settings. Unless it is said below, a deep level stays put while those edges move, so its depth changes by that edge's shift.", "With r²SCAN+rVV10, VASP also relaxed the states that are stable or nearly so in a larger supercell, of 128 atoms whose images lie 16.1 Å apart, and corrected them likewise. That changed their energies by −0.02 eV at +2, +0.09 eV at +1 and +0.80 eV at 0. In that cell they and the perfect crystal were last relaxed with four k-points in place of one, which by itself changed their energies by up to 0.01 eV, except that a state with a trapped or a widely spread carrier kept one, and takes that change from a state without it. The results include those changes, while the structures are the first cell's. Any other charge takes the change of the nearest one that was repeated. Counting from the valence-band top, the first cell alone gave (+2/0) at 1.07 eV.", "The level (+2/+1) is shallow: no deeper state of its electron was found by a search that began in PBEsol, and a hydrogen-like model with a calculated band mass of 0.13 free-electron masses binds it by roughly 0.078 eV. The level (+1/0) is shallow: no deeper state of its electron was found by a search that began in PBEsol, and a hydrogen-like model with a calculated band mass of 0.13 free-electron masses binds it by roughly 0.019 eV.", "At a charge of +2, it has 6 Se at 2.76 to 2.80 Å and 1 In at 3.28 Å.", "At a charge of 0 it or the atoms near it can rearrange, but the best such structure that was found misses being stable by 0.74 eV where it comes nearest: it has 4 Se at 2.50 to 2.71 Å, and one In atom has moved 1.2 Å away from it.", "From its element at 0 K, whatever else that would form, it costs 1.64 eV less.", "With the Fermi level less than 0.10 eV above the valence-band top its energy is below zero, so it would form until it had pushed the Fermi level back.", "The chemical potentials rest on energies at 0 K in r²SCAN+rVV10, by our DFT code, of the elements, the host and any competing phases, each relaxed within its symmetry and searched for lower magnetic states in small cells. Those phases were picked from lists of known and predicted crystals by earlier calculations and learned potentials' estimates, so one may have been missed. Unmeasured cells that seem to be only the host with a little of the guest weren't counted."], "on HSE06": ["Our DFT code then relaxed the perfect cell and three of the defect's structures in HSE06, on the same lattice but without dispersion forces. The perfect cell's atoms moved by up to 0.02 Å, which gained 0.04 eV, and the defect's structures were given the same moves beforehand. The valence-band top and the gap of 1.15 eV are HSE06's by our DFT code for the crystal's own cell, whose atoms were relaxed likewise, but on a k-mesh and with its symmetry kept. That narrowed the gap by 0.01 eV.", "At each structure's end our DFT code searched for a lower electronic state, with the net spin free. The atoms were held in that search, so it can miss a state that is lower only once they have moved. For the states that count it found none more than 0.03 eV lower.", "With r²SCAN+rVV10, VASP also relaxed the states that are stable or nearly so in a larger supercell, of 128 atoms whose images lie 16.1 Å apart, and corrected them likewise. That changed their energies by −0.02 eV at +2, +0.09 eV at +1 and +0.80 eV at 0. In that cell they and the perfect crystal were last relaxed with four k-points in place of one, which by itself changed their energies by up to 0.01 eV, except that a state with a trapped or a widely spread carrier kept one, and takes that change from a state without it. HSE06 wasn't run in that cell, and its energies at those charges are given the same changes. Any other charge takes the change of the nearest one that was repeated.", "As the Fermi level rises through the gap, the defect's charge goes from +2 to +1, then 0. (+2/+1) is shallow: no deeper state of its electron was found, and a hydrogen-like model with a calculated band mass of 0.13 free-electron masses binds it by roughly 0.078 eV. (+1/0) is shallow: no deeper state of its electron was found, and a hydrogen-like model with a calculated band mass of 0.13 free-electron masses binds it by roughly 0.019 eV. No negative state was found to be stable in the gap.", "Counting from the valence-band top, the study from r²SCAN+rVV10's energies, in HSE06's gap of 1.16 eV on r²SCAN's structure, has (+2/+1) shallow, about 0.078 eV from the conduction-band bottom by a hydrogen-like model; (+1/0) shallow, about 0.019 eV from the conduction-band bottom by a hydrogen-like model.", "At a charge of +2, it has 6 Se at 2.76 to 2.80 Å and 1 In at 3.27 Å.", "The defect's own relaxation in HSE06 gained 0.01 eV at +2, 0.01 eV at +1 and 0.02 eV at 0.", "A shallow level's depth isn't the hybrid's own, since the model takes the mass and permittivity that the study in r²SCAN used."], "on DD-RSH-CAM": ["Our DFT code then relaxed the perfect cell and three of the defect's structures in DD-RSH-CAM, on the same lattice but without dispersion forces. The perfect cell's atoms moved by up to 0.01 Å, which gained 0.04 eV, and the defect's structures were given the same moves beforehand. The valence-band top and the gap of 1.45 eV are DD-RSH-CAM's by our DFT code for the crystal's own cell, whose atoms were relaxed likewise, but on a k-mesh and with its symmetry kept. That narrowed the gap by 0.03 eV. DD-RSH-CAM's share of exact exchange falls from 100% at short range to 14% at long range, which is the inverse of the crystal's electronic permittivity, and is half way between at 0.4 Å.", "At each structure's end our DFT code searched for a lower electronic state, with the net spin free. The atoms were held in that search, so it can miss a state that is lower only once they have moved. For the states that count it found none more than 0.03 eV lower.", "With r²SCAN+rVV10, VASP also relaxed the states that are stable or nearly so in a larger supercell, of 128 atoms whose images lie 16.1 Å apart, and corrected them likewise. That changed their energies by −0.02 eV at +2, +0.09 eV at +1 and +0.80 eV at 0. In that cell they and the perfect crystal were last relaxed with four k-points in place of one, which by itself changed their energies by up to 0.01 eV, except that a state with a trapped or a widely spread carrier kept one, and takes that change from a state without it. DD-RSH-CAM wasn't run in that cell, and its energies at those charges are given the same changes. Any other charge takes the change of the nearest one that was repeated.", "As the Fermi level rises through the gap, the defect's charge goes from +2 to +1, then 0. (+2/+1) is shallow: no deeper state of its electron was found, and a hydrogen-like model with a calculated band mass of 0.13 free-electron masses binds it by roughly 0.078 eV. (+1/0) is shallow: no deeper state of its electron was found, and a hydrogen-like model with a calculated band mass of 0.13 free-electron masses binds it by roughly 0.019 eV. No negative state was found to be stable in the gap.", "Counting from the valence-band top, the study from r²SCAN+rVV10's energies, in HSE06's gap of 1.2 eV, has (+2/+1) shallow, about 0.078 eV from the conduction-band bottom by a hydrogen-like model; (+1/0) shallow, about 0.019 eV from the conduction-band bottom by a hydrogen-like model.", "At a charge of +2, it has 6 Se at 2.76 to 2.79 Å and 1 In at 3.27 Å.", "At a charge of 0 it can rearrange, but the best such structure that was found misses being stable by 0.54 eV where it comes nearest: it has 4 Se at 2.49 to 2.70 Å, and one In atom has moved 1.2 Å away from it.", "The defect's own relaxation in DD-RSH-CAM gained 0.01 eV at +2, 0.01 eV at +1 and 0.01 eV at 0.", "A shallow level's depth isn't the hybrid's own, since the model takes the mass and permittivity that the study in r²SCAN used."]}, "run_times": ["HSE06 single point, with a search for lower states, in our DFT code (48 atoms): 268 s on 8 vCPUs (AMD EPYC).", "HSE06 relaxation, with a search for lower states, in our DFT code, 4 runs (48 to 49 atoms): 206 to 731 s each on 8 vCPUs (AMD EPYC, Intel Xeon).", "HSE06 band edges of the host in our DFT code (4 atoms): 7 s on 16 vCPUs (AMD EPYC).", "HSE06 relaxation of the host's own cell in our DFT code (4 atoms): 19 s on 8 vCPUs (Intel Xeon).", "HSE06 band edges of the host in our DFT code (4 atoms): 14 s on 8 vCPUs (Intel Xeon).", "DD-RSH-CAM single point, with a search for lower states, in our DFT code (48 atoms): 370 s on 8 vCPUs (AMD EPYC).", "DD-RSH-CAM relaxation, with a search for lower states, in our DFT code, 4 runs (48 to 49 atoms): 273 to 2,280 s each on 8 vCPUs (AMD EPYC, Intel Xeon).", "DD-RSH-CAM band edges of the host in our DFT code (4 atoms): 10 s on 16 vCPUs (AMD EPYC).", "DD-RSH-CAM relaxation of the host's own cell in our DFT code (4 atoms): 23 s on 8 vCPUs (Intel Xeon).", "DD-RSH-CAM band edges of the host in our DFT code (4 atoms): 13 s on 8 vCPUs (AMD EPYC).", "HSE06 single point of a reference in our DFT code (2 atoms): 17 s on 8 vCPUs (AMD EPYC).", "r²SCAN+rVV10 single point, with a search for lower states, in our DFT code, 2 runs (48 to 49 atoms): 95 to 155 s each on 8 vCPUs (Intel Xeon).", "r²SCAN+rVV10 single point of a reference in our DFT code (2 atoms): 5 s on 8 vCPUs (Intel Xeon)."]}